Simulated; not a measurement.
{"formula": "CsCe2AgSe4", "space_group": "Cmcm", "property": "orbital make-up of the electronic states", "method": {"name": "r²SCAN+rVV10, with Löwdin's projections of the states", "program": "our DFT code", "known_error": "In our tests on 61 crystals, our DFT code and VASP agreed within 0.05 eV on a centre and 1 point on a share nine times in ten, but another choice of orbitals often changes a share by 10 to 60% of itself, and typically moves a centre by 0.1 eV, or by 0.3 for an early metal's d and 0.7 for a metal's p."}, "notes": ["Our DFT code projects the states on free atoms' orbitals, made orthogonal by Löwdin's method, and our own script averages over energy, so counts and shares are approximate.", "A shell's centre is the mean energy of the middle 80% of its filled states, over all its element's atoms, and its marks are the means around their 10% and 90% points. Its count includes its share of the bonds, so a formally empty shell has one too.", "Energies are from the valence-band top, and states are counted down to −12 eV, or −17 for Cs 5p, Ce 5d and Se 4p. A shell may have gaps between its marks, so its centre is a mean and needn't be a level. Weight in a distant band can pull a mark far out, and the centre too.", "The shares of the highest filled and the lowest empty state are means over any states that are degenerate with them. Those within 0.3 eV can differ, since a flatter band nearby can outweigh that state.", "The rest of the states lies in shells that aren't named, such as most elements' outer s, or in no orbital, as between the atoms. Most metals' empty p shells aren't projected on, so their neighbours' counts and shares take in part of that weight.", "The empty d shell of Cs isn't projected on, so the other atoms' shares take in part of that weight.", "The d shell of Ce is wide enough to take in part of the neighbours' states, so its weight in the filled states can be too high.", "These states are calculated without spin–orbit coupling, which would split Ce 4f, Cs 5p and Se 4p.", "The remaining notes are on the crystal's structure and ground state.", "r²SCAN leaves the 4f electron of trivalent Ce at the Fermi level, which can make an insulator a metal. A partly filled 4f shell has several states in r²SCAN, and a calculation can end in one that is up to 0.1 eV per atom above the lowest.", "Beside the open 4f shell of trivalent Ce, Eu or Yb, the gap in r²SCAN+rVV10 usually opens at the 4f levels, and was 4 to 8 times too narrow in our tests on five oxides.", "r²SCAN+rVV10 can choose the wrong magnetic order, or give one to a crystal that really has none."], "caution": "The crystal's structure or ground state is in some doubt; see the notes after the results.", "values": {"filled_shells": {"Cs 5p": {"electrons_per_atom": 6.0, "centre_eV": -8.63, "lower_mark_eV": -8.8, "upper_mark_eV": -8.2}, "Ag 4d": {"electrons_per_atom": 9.8, "centre_eV": -4.42, "lower_mark_eV": -5.0, "upper_mark_eV": -2.2}, "Ce 5d": {"electrons_per_atom": 1.7, "centre_eV": null, "lower_mark_eV": null, "upper_mark_eV": -2.0}, "Ce 4f": {"electrons_per_atom": 1.2, "centre_eV": -0.21, "lower_mark_eV": -1.9, "upper_mark_eV": 0.0}, "Se 4p": {"electrons_per_atom": 4.7, "centre_eV": -2.69, "lower_mark_eV": -4.5, "upper_mark_eV": -1.5}}, "shares_within_0.3_eV_of_the_valence_band_top_percent": {"Ce 4f": 99}, "shares_within_0.3_eV_of_the_conduction_band_bottom_percent": {"Ce 4f": 81, "Ce 5d": 15, "Se 4p": 1, "the rest": 2}, "shares_of_the_highest_filled_state_percent": {"Ce 4f": 99}, "shares_of_the_lowest_empty_state_percent": {"Ce 5d": 61, "Ce 4f": 25, "Se 4p": 5, "Ag 4d": 1, "the rest": 7}}, "structure": {"cell": {"a": 4.379, "b": 14.809, "c": 15.034}, "sites": [["Cs", "4c", 0, 0.1136, 0.25], ["Ag", "4c", 0, 0.8368, 0.25], ["Ce", "8f", 0, 0.3677, 0.0632], ["Se", "4a", 0, 0, 0], ["Se", "4c", 0, 0.4334, 0.25], ["Se", "8f", 0, 0.2609, 0.6035]], "relaxed_in": "r²SCAN+rVV10", "starting_structure": "a calculated one, made by putting other elements into a structure from the Materials Project or the Crystallography Open Database and relaxing it with the learned potential PET-OMat"}, "ground_state": {"method": "r²SCAN+rVV10", "program": "our DFT code", "energy_above_hull_meV_per_atom": 0, "magnetic_order": "antiferromagnetic", "kind_of_order_is_decided_in_this_method": false}, "notes_on_the_results": {"notes": ["Part of Ce 5d lies far down, among the s bands, which pull its lower mark down to −11.3 eV, and can pull its centre too, which comes out at −3.69 eV, so neither is given as a value.", "The highest energy at which Cs 5p holds most of the states is −8.40 eV, and the next band begins 3.25 eV above that.", "The remaining notes are on the crystal's structure and ground state.", "The magnetic order is undecided, since the lowest states are too close to rank with confidence.", "The gap depends on the order: in r²SCAN+rVV10 and on the same k-points, another state, with a net moment of 1.0 μB per formula unit, has a gap that is 0.10 eV narrower."]}, "run_times": {"this_property": ["Our DFT code, r²SCAN+rVV10 single point with density of states (32 atoms, 48 k-points, 224-point k-mesh for the density of states, spin-polarised): 14 min on 16 vCPUs (Intel Xeon)."]}}